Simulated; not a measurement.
{"film": "amorphous SiOCN with 11% H", "guest": "Ba", "charge": "0", "method": "Plane-wave PAW DFT in our DFT code, at Γ, in fixed periodic cells with one added atom of the guest. Many starts were proposed by a learned potential, and r²SCAN found every structure here, with a cutoff of 330 eV, coarse grids and a held total spin. Energies are single points at those structures, with a free spin and the program's search for lower electronic states, in r²SCAN, r²SCAN+rVV10 and PBEsol at 570 eV, and in HSE06 and DD-PBE0 at 510 eV. (The cutoffs are smooth, and the program's warnings quote their upper ends, 10% higher.) Another method may prefer another site, spin or path than r²SCAN's. DD-PBE0 is PBE0 with 1/ε∞ of exact exchange, here 0.36. A full shell with a wide gap was tested for a magnetic state only in r²SCAN. There is no spin–orbit coupling, and no thermal or zero-point term. A cell's highest filled and lowest empty Kohn–Sham levels are given where they lie at the guest, shifted for its images, which can put them outside the gap.", "cells": "The film is modelled by 5 periodic cells, with no surface, which were chosen from 12 for a low energy and a wide gap. Each was built from chosen groups, with no dangling bond, by Wooten, Winer and Weaire's bond switching on our own rough springs, at a chosen 2.25 g/cm³, so its chemistry is assumed, and a deposited film has more defects. The learned potential PET-MAD-S 1.6 then relaxed each, with or without a brief anneal, and kept whichever of 40 or more local disturbances lowered it, and r²SCAN+rVV10 relaxed it to zero stress. This record uses 3 of them.", "check_against_measurements": "This film and charge haven't been checked. In the method's main check, which it missed, singly charged ions' barriers in SiO₂ and As₂Se₃ were about a quarter too low. Six looser comparisons were from 56% too low to 31% too high, and four disputed or doubtful measurements were missed by factors of 2 to 9.", "known_errors": "Cells' barriers scatter by a median 21% of their mean. A missed chain leaves a barrier too high, and a missed site too low. Searched twice as hard from another seed, 11 barriers under 2.8 eV moved by a mean of 7% (37% at worst). Higher ones are usually too high: 11 moved by a mean of 12% (39% at worst), mostly downwards. The RPA, at r²SCAN's structures, differed from 113 full shells' barriers by a mean of 4%, and VASP's r²SCAN from 14 barriers by 1%. In cells four times as large, 9 barriers at charge +1 moved by a mean of 1.4%, and 3 other saddles weren't found again. Real films have rarer and deeper traps, and other defects, than a few small cells do.", "film_alone": {"atoms_in_a_cell": {"Si": 40, "O": 40, "N": 18, "C": 10, "H": 14}, "density_g_per_cm3": 2.35, "r²SCAN_permittivity_at_Γ_as_a_median_of_three_cells": {"static": 4.79, "optical": 2.75}, "gap_at_Γ_eV": {"r²SCAN": 4.75, "r²SCAN+rVV10": 4.66, "PBEsol": 4.15, "HSE06": 5.63, "DD-PBE0": 7.36}}, "definitions": "A cell's barrier is the highest top on the lowest chain of hops found that takes the guest from its lowest site to a site at least 10 Å away, and counts from the lowest site. The search, in r²SCAN, pulled the guest from the low sites in many directions, ran elastic bands between some of them, converged the saddles that mattered, and relaxed to both sides of each. The other methods were run only at the first site and r²SCAN's one or two highest tops, so they can miss their own highest. It's that atom's own barrier, with no field and no other defect. The charge is the whole cell's, and the barrier has no correction for its images. The film's strain energy is that of its atoms as they stand, with the guest taken away, over the untouched film. Its lasting change compares the last site with the first, each emptied and relaxed. Two of the film's atoms count as bonded up to 0.33 Å over their covalent radii's sum, unless both are Si, Ge, B or P and they share two or more N, O or C neighbours. A bond is listed as broken or made only if their distance also changes by over 0.5 Å, and a metal's contacts with metals, Si or Ge aren't listed.", "this_charge's_mean_energy_over_the_stablest_at_mid-gap_eV": {"r²SCAN": 0.0, "HSE06": 0.01}, "mean_barrier_eV": {"r²SCAN": 2.53, "r²SCAN+rVV10": 2.53, "PBEsol": 2.27, "HSE06": 2.47, "DD-PBE0": 2.58}, "methods_spread_percent_of_r²SCAN's": 12, "methods_agree_on_the_cells'_order": true, "rates": {"about": "log₁₀ of the rate a second of such a move, from each method's mean barrier, with an assumed prefactor of 10¹³ a second, no field, and the film and the charge unchanged. An error of 0.2 eV is 1.5 powers of ten at 400 °C.", "100 °C": {"r²SCAN": -21.2, "r²SCAN+rVV10": -21.2, "PBEsol": -17.7, "HSE06": -20.4, "DD-PBE0": -21.8, "r²SCAN's_slowest_and_fastest_cells": [-26.2, -14.4]}, "400 °C": {"r²SCAN": -5.9, "r²SCAN+rVV10": -5.9, "PBEsol": -4.0, "HSE06": -5.5, "DD-PBE0": -6.3, "r²SCAN's_slowest_and_fastest_cells": [-8.7, -2.2]}}, "by_cell": {"cell 1": {"search": "24 paths that a learned potential proposed, 1027 pulls (124 of them drawing together atoms of the film that had lost a bond) and 46 bands met 210 sites and 109 converged saddles, in 36,214 force calls, of which the last 7,261 gained little or nothing. It had gone on from a lower site that was found after it first ended.", "barrier_eV": {"r²SCAN": 2.9, "r²SCAN+rVV10": 2.91, "PBEsol": 2.66, "HSE06": 2.89, "DD-PBE0": 2.95}, "r²SCAN": {"lowest_site": {"film's_bonds_changed": {"broken": {"Si–N": 1, "N–H": 1}, "made": {"Si–H": 1}}, "neighbours_Å": "N 2.63, N 2.78, O 2.83, O 2.84, O 2.86, O 2.97, O 3.04, O 3.31", "guest's_Bader_charge_e": 1.66, "cell's_moment_μB": 0, "highest_filled_level": {"over_the_film's_valence_edge_eV": 0.44, "share_on_the_guest": 0.01}, "film's_strain_energy_eV": 5.95, "atoms_within_3.6_Å_of_the_guest_xyz": "N -0.57 -0.15 -2.57; N 0.00 -2.77 -0.22; O 1.40 -1.69 1.78; O -2.78 -0.58 0.07; O 0.38 2.59 1.15; O -0.34 -0.19 2.95; O 2.01 -0.74 -2.15; Si 1.45 -2.85 0.54; O 2.73 1.55 1.04; Si 0.91 -0.39 -3.32"}, "highest_top": {"distance_from_the_lowest_site_Å": 9.9, "film's_bonds_changed_since_then": {"broken": {"Si–H": 1, "N–H": 1}, "made": {"Si–N": 1, "N–H": 1}}, "neighbours_Å": "H 2.32, O 2.65, O 2.66, H 2.90, O 3.13, O 3.30", "guest's_Bader_charge_e": 1.62, "cell's_moment_μB": 0, "highest_filled_level": {"over_the_film's_valence_edge_eV": 1.12, "share_on_the_guest": 0.08}, "film's_strain_energy_eV": 6.31, "atoms_within_3.6_Å_of_the_guest_xyz": "H -1.63 -1.61 -0.35; O -1.46 2.17 0.42; O 1.95 0.39 -1.77; H -2.56 -0.59 -0.50; H -0.41 -2.08 1.97; O -0.22 2.07 -2.35; H -1.75 -0.97 2.42; N -3.08 0.36 -0.68; O 0.01 -0.32 -3.28; Si -3.02 1.65 0.45; C -1.19 -1.86 2.71; O 0.66 3.20 1.27; Si 1.63 -0.63 -3.05; O 1.65 -2.12 -2.37; O 3.44 1.00 0.28"}, "hops": [{"top_eV": 2.61, "neighbours_at_the_top_Å": "N 2.62, O 2.77, O 2.83, O 2.92, O 3.01, N 3.03, O 3.04", "next_site_eV": 0.76, "neighbours_there_Å": "O 2.71, N 2.72, O 2.79, O 2.84, O 2.87, N 2.91, O 3.22", "guest_moves_Å": 0.3, "film's_largest_move_Å": 1.4, "lesser_sites_passed": 1}, {"top_eV": 2.09, "neighbours_at_the_top_Å": "O 2.67, N 2.78, O 2.80, O 2.81, O 2.88, O 2.90, N 2.94, O 3.10, O 3.41", "next_site_eV": 1.19, "neighbours_there_Å": "O 2.62, N 2.83, O 2.84, O 2.92, O 2.92, N 2.98, O 3.00, O 3.07", "guest_moves_Å": 0.2, "film's_largest_move_Å": 1.9}, {"top_eV": 2.89, "neighbours_at_the_top_Å": "O 2.28, O 2.69, N 2.90, O 2.97, O 3.31", "next_site_eV": 2.02, "neighbours_there_Å": "O 2.30, O 2.67, H 2.82, H 2.91, N 3.01, O 3.09", "guest_moves_Å": 5.9, "film's_largest_move_Å": 3.3, "lesser_sites_passed": 3}, {"top_eV": 2.74, "top_is": "a site with next to no barrier beside it", "neighbours_at_the_top_Å": "O 2.51, O 2.63, O 2.89, H 2.92, H 2.99, N 3.06", "next_site_eV": 1.61, "neighbours_there_Å": "H 2.35, N 2.65, O 2.88, O 2.99, O 3.31", "guest_moves_Å": 3.2, "film's_largest_move_Å": 3.2, "lesser_sites_passed": 2}, {"top_eV": 2.74, "neighbours_at_the_top_Å": "H 2.35, N 2.70, O 2.92, O 3.08, O 3.34", "next_site_eV": 1.82, "neighbours_there_Å": "H 2.43, N 2.71, O 2.78, O 2.78, O 2.84", "guest_moves_Å": 1.1, "film's_largest_move_Å": 2.1}, {"top_eV": 2.9, "neighbours_at_the_top_Å": "H 2.32, O 2.65, O 2.66, H 2.90, O 3.13, O 3.30", "next_site_eV": 2.0, "neighbours_there_Å": "N 2.56, O 2.72, O 2.83, O 2.84, H 2.96, O 3.02, H 3.04, O 3.41", "guest_moves_Å": 4.0, "film's_largest_move_Å": 6.2, "lesser_sites_passed": 3}], "film's_bonds_changed_at_the_end": {"broken": {"Si–H": 1, "N–H": 2}, "made": {"Si–N": 1, "N–H": 1, "H–H": 1}}, "lasting_change_in_the_film_eV": 0.24}}, "cell 2": {"search": "206 pulls and 31 bands met 54 sites and 9 converged saddles, in 6,925 force calls, until nothing was left to try.", "barrier_eV": {"r²SCAN": 2.03, "r²SCAN+rVV10": 2.09, "PBEsol": 1.82, "HSE06": 1.85, "DD-PBE0": 1.98}, "r²SCAN": {"lowest_site": {"film's_bonds_changed": {"broken": {"Si–C": 1}, "made": {"Si–Si": 1}}, "neighbours_Å": "O 2.46, O 2.59, O 2.60, O 2.71, O 2.83, O 2.92, O 2.96, O 3.02", "guest's_Bader_charge_e": 1.68, "cell's_moment_μB": 0, "film's_strain_energy_eV": 5.53, "atoms_within_3.6_Å_of_the_guest_xyz": "O 2.35 -0.36 -0.64; O -1.10 2.08 1.07; O 1.57 -1.40 1.52; O 0.31 -2.61 -0.69; O -2.11 -1.04 -1.57; O 2.37 0.99 1.37; O 0.33 -1.00 -2.77; O -2.34 1.46 -1.23; Si 3.06 -0.57 1.10; Si -2.52 2.27 0.17; Si 0.19 -2.56 -2.32"}, "highest_top": {"distance_from_the_lowest_site_Å": 4.5, "film's_bonds_changed_since_then": {"broken": {"Si–C": 1, "Si–Si": 1}, "made": {"Si–C": 2}}, "neighbours_Å": "O 2.45, H 2.73, O 2.73, H 2.87, O 2.90", "guest's_Bader_charge_e": 1.72, "cell's_moment_μB": 0, "lowest_empty_level": {"over_the_film's_valence_edge_eV": 3.75, "share_on_the_guest": 0.32}, "film's_strain_energy_eV": 6.75, "atoms_within_3.6_Å_of_the_guest_xyz": "O -2.09 0.80 -0.99; H -1.15 -2.45 -0.34; O -1.14 2.37 0.72; H -2.36 -1.26 -1.03; O -2.45 0.34 1.51; H 2.12 1.37 1.76; C -1.94 -2.26 -1.08; Si -2.69 1.65 0.38"}, "hops": [{"top_eV": 0.83, "neighbours_at_the_top_Å": "O 2.59, O 2.60, O 2.67, O 2.72, O 2.72, O 2.78, O 2.89, O 2.93", "next_site_eV": 0.6, "neighbours_there_Å": "O 2.59, O 2.62, O 2.65, O 2.68, O 2.71, O 2.75, O 2.89, O 2.93", "guest_moves_Å": 0.1, "film's_largest_move_Å": 0.7}, {"top_eV": 2.03, "neighbours_at_the_top_Å": "O 2.45, H 2.73, O 2.73, H 2.87, O 2.90", "next_site_eV": 1.36, "neighbours_there_Å": "O 2.48, O 2.56, N 3.06, O 3.21", "guest_moves_Å": 7.9, "film's_largest_move_Å": 0.8, "lesser_sites_passed": 2}, {"top_eV": 1.58, "neighbours_at_the_top_Å": "O 2.68, O 2.72, O 2.73, O 2.91, N 3.28", "next_site_eV": 1.05, "neighbours_there_Å": "O 2.64, O 2.65, O 2.70, O 2.87, O 3.02, N 3.16", "guest_moves_Å": 3.4, "film's_largest_move_Å": 0.6}], "film's_bonds_changed_at_the_end": {"broken": {"Si–C": 1, "Si–Si": 1}, "made": {"Si–C": 1}}, "lasting_change_in_the_film_eV": 0.0}}, "cell 3": {"search": "12 paths that a learned potential proposed, 568 pulls (32 of them drawing together atoms of the film that had lost a bond) and 21 bands met 168 sites and 67 converged saddles, in 20,515 force calls, of which the last 3,884 gained little or nothing.", "barrier_eV": {"r²SCAN": 2.66, "r²SCAN+rVV10": 2.57, "PBEsol": 2.33, "HSE06": 2.69, "DD-PBE0": 2.8}, "r²SCAN": {"lowest_site": {"film's_bonds_changed": {"broken": {"Si–C": 1, "N–H": 1}, "made": {"Si–H": 1}}, "neighbours_Å": "N 2.58, C 2.72, O 2.86, O 3.23, O 3.31", "guest's_Bader_charge_e": 1.6, "cell's_moment_μB": 0, "highest_filled_level": {"over_the_film's_valence_edge_eV": 1.83, "share_on_the_guest": 0.09}, "film's_strain_energy_eV": 4.15, "atoms_within_3.6_Å_of_the_guest_xyz": "N -0.97 -1.48 1.88; C -0.87 2.51 -0.54; O 0.46 1.42 2.43; H -0.05 2.77 -1.21; H -1.72 2.23 -1.18; O 3.16 0.65 0.09; O -3.29 0.28 0.33; N -2.15 0.93 2.60"}, "highest_top": {"distance_from_the_lowest_site_Å": 10.2, "film's_bonds_changed_since_then": {"broken": {"Si–H": 1}, "made": {"C–H": 1}}, "neighbours_Å": "H 2.42, O 2.45, N 2.79, O 2.90, N 3.18, O 3.18", "guest's_Bader_charge_e": 1.69, "cell's_moment_μB": 0, "film's_strain_energy_eV": 5.92, "atoms_within_3.6_Å_of_the_guest_xyz": "H 2.15 -1.02 -0.47; O -1.83 1.44 -0.77; N 0.04 -2.15 1.77; O -1.12 -0.14 2.68; N -2.67 -1.37 -1.03; O -0.93 0.53 -2.99; H 0.97 -2.59 1.67; H 1.59 2.81 -0.65; O -2.31 1.78 1.56; H -2.79 -1.99 -0.22; C 2.85 -1.83 -0.60; Si -0.11 -1.29 3.27; Si -2.00 1.62 -2.42"}, "hops": [{"top_eV": 1.43, "top_is": "the highest point of a pull or a band, as no saddle converged", "neighbours_at_the_top_Å": "N 2.47, O 2.88, O 2.91, O 2.92, O 2.97, O 3.29, O 3.34", "next_site_eV": 0.03, "neighbours_there_Å": "N 2.57, C 2.74, O 2.95, O 3.04, N 3.40", "guest_moves_Å": 0.3, "film's_largest_move_Å": 1.1}, {"top_eV": 1.2, "neighbours_at_the_top_Å": "N 2.62, H 2.83, O 2.90, H 2.91, O 2.91, N 3.28", "next_site_eV": 0.33, "neighbours_there_Å": "N 2.52, H 2.79, H 2.81, O 2.97, O 3.12", "guest_moves_Å": 0.5, "film's_largest_move_Å": 2.7}, {"top_eV": 0.56, "neighbours_at_the_top_Å": "N 2.52, H 2.58, O 3.06, O 3.13", "next_site_eV": 0.33, "neighbours_there_Å": "N 2.52, H 2.80, H 2.81, O 2.95, O 3.13", "guest_moves_Å": 0.1, "film's_largest_move_Å": 1.9}, {"top_eV": 2.19, "neighbours_at_the_top_Å": "O 2.64, O 2.75, H 3.02, O 3.02, O 3.27, N 3.36, O 3.38", "next_site_eV": 1.6, "neighbours_there_Å": "O 2.66, O 2.66, N 2.87, O 3.03, O 3.06, O 3.28", "guest_moves_Å": 7.1, "film's_largest_move_Å": 1.3, "lesser_sites_passed": 1}, {"top_eV": 2.62, "neighbours_at_the_top_Å": "H 2.69, N 2.75, O 2.93, O 2.97, O 3.06, N 3.21, O 3.38", "next_site_eV": 2.37, "neighbours_there_Å": "O 2.60, O 2.79, H 2.81, N 2.82, O 2.85, O 3.15, N 3.22", "guest_moves_Å": 3.4, "film's_largest_move_Å": 1.6, "lesser_sites_passed": 1}, {"top_eV": 2.66, "neighbours_at_the_top_Å": "H 2.42, O 2.45, N 2.79, O 2.90, N 3.18, O 3.18", "next_site_eV": 2.29, "neighbours_there_Å": "H 2.42, O 2.63, O 2.73, N 2.82, N 2.92, O 3.09", "guest_moves_Å": 2.2, "film's_largest_move_Å": 2.0, "lesser_sites_passed": 1}], "film's_bonds_changed_at_the_end": {"broken": {"Si–H": 1}, "made": {"C–H": 1}}, "lasting_change_in_the_film_eV": 0.07}}}, "doubts": ["Some of these results are doubtful; see the notes after them."], "notes_on_the_results": {"doubts": ["At the lowest site in cell 2, in r²SCAN, r²SCAN+rVV10 and PBEsol, an electron lies in the film, away from the guest.", "At the highest top in cell 3, in r²SCAN, r²SCAN+rVV10 and PBEsol, an electron lies in the film, away from the guest."]}, "run_times": ["further relaxations at one charge, in r²SCAN at the searches' cutoff, in our DFT code, 3 runs (123 atoms): 59 to 87 s each on one H100.", "a stretch of the search for hops, in r²SCAN at the searches' cutoff, in our DFT code, 7 runs (123 atoms): 360 to 2,269 s each on one H100.", "searches for saddles and their ends with a learned potential, and not DFT, 6 runs (123 atoms): 87 to 278 s each on one shared H100.", "saddles from proposed paths, in r²SCAN at the searches' cutoff, in our DFT code, 3 runs (123 atoms): 241 to 403 s each on one H100.", "relaxations of the film with the guest taken out, in r²SCAN at the searches' cutoff, in our DFT code, 4 runs (122 atoms): 108 to 291 s each on 4 vCPUs (AMD EPYC 9755).", "single points in r²SCAN, with the search for lower states, in our DFT code, 11 runs (122 to 123 atoms): 187 to 848 s each on 8 vCPUs (AMD EPYC 9755).", "single points in r²SCAN, then r²SCAN+rVV10, then PBEsol, with the search for lower states, in our DFT code, 8 runs (123 atoms): 81 to 122 s each on 8 vCPUs (AMD EPYC 9755).", "single points in HSE06, then DD-PBE0, with the search for lower states, in our DFT code, 8 runs (123 atoms): 16 to 32 s each on one H100.", "bands that could complete a lower chain, in r²SCAN at the searches' cutoff, in our DFT code (123 atoms): 25 s on one H100."]}